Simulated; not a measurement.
{"formula": "Pt5Al", "space_group": "C2/m", "property": "optical response and colour of a metal", "method": {"name": "r²SCAN", "program": "dft", "known_error": "In our tests on 21 metals, its reflectance near 633 nm missed the measured one by 4 percentage points in the median, but by 19 to 28 in copper, TiN and AuAl₂, and in an earlier test by 38 in VN."}, "notes": ["The spectrum is that of independent particles, without local fields or spin–orbit coupling. The free electrons' damping isn't calculated, but taken as 0.1 eV. The transitions between bands are smeared by 0.1 eV, and their lifetimes, which would smooth peaks and dips, are left out.", "A reflectance is a flat surface's at normal incidence, and the colour is that of its mirror reflection in daylight. They and ε are means over polarisations. The film is free-standing and has that mean ε, and the sunlight is AM1.5G. The sphere is far smaller than the wavelength, and a value for a range is a mean over photon energy.", "The lowest plasmon is taken as the first energy at which ε₁ rises through zero with an ε₂ under 2, or under 5 if that zero is sharp."], "caution": "The crystal's structure or ground state is in some doubt; see the notes after the results.", "structure": {"cell": {"a": 11.873, "b": 2.822, "c": 5.549, "beta": 104.67}, "sites": [["Pt", "2a", 0, 0, 0], ["Pt", "4i", 0.3357, 0, 0.6672], ["Pt", "4i", 0.3438, 0, 0.1821], ["Al", "2c", 0, 0, 0.5]], "relaxed_in": "r²SCAN", "starting_structure": "a calculated one from the Alexandria database"}, "values": {"unscreened_plasma_energy_of_free_electrons_eV": 5.68, "least_unscreened_plasma_energy_over_polarisations_eV": 4.21, "polarisation_of_plasmon_and_onset": "in the direction in which the crystal conducts best", "lowest_plasmon_eV": null, "interband_onset_eV": null, "reflectance_percent": {"450 nm": 62, "550 nm": 66, "633 nm": 68, "650 nm": 69}, "permittivity_at_633_nm": {"ε1": -13, "ε2": 22}, "interband_ε2": {"0.5 eV": 113, "0.75 eV": 64, "1 eV": 47, "1.25 eV": 39, "1.5 eV": 31, "2 eV": 21, "3 eV": 12, "5 eV": 6.1}, "plasmonic_quality_−ε1/ε2_at_633_nm": 0.58, "colour_CIELAB": {"L*": 85, "a*": 0, "b*": 4, "C*": 4}, "sunlight_absorbed_by_an_opaque_piece_percent": 29, "daylight_through_a_10_nm_film_percent": 21, "width_of_hyperbolic_range_eV": 0.0, "absorption_of_a_small_sphere_in_water_um2_per_um3": {"400 to 700 nm": 15, "700 to 1350 nm": 3.2}, "mean_interband_ε2_from_800_to_2500_nm": 53}, "ground_state": {"method": "r²SCAN", "program": "dft", "energy_above_hull_meV_per_atom": 42, "magnetic_order": "none"}, "notes_on_the_results": {"notes": ["The free electrons' plasma energy is 5.68 eV (6.8 along b, 5.7 at 32° from c and 4.2 at 18° from a). The plasmon is given for light polarised in the direction in which the crystal conducts best. That polarisation's ε₁ first rises through zero at 5.65 eV, but with an ε₂ of 4.9 that is too damped to count as a plasmon. With such a loss a zero counts only if its width is under a fifth of its energy, and this one's width is 4.52 eV. That polarisation has no plasmon up to 24 eV.", "For light polarised in the direction in which the crystal conducts best, the ε₂ of the transitions between bands is already over 1 at 0.3 eV, the lowest energy that is looked at, so no onset is given.", "At 633 nm, by axis, ε is −17 + 19i along b, −15 + 25i at 36° from a and −7.1 + 22i at 51° from c. Depending on the polarisation, the reflectance runs from 63 to 73%, a contrast of 10 points.", "The absorption of a small sphere of it in water has no strong, clear peak between 0.5 and 5 eV, but rises to 72 μm² per μm³ by 5 eV. The sphere's plasmon needs ε₁ near −3.5 and a small ε₂.", "From 7.57 eV to 8 eV, the highest that is looked at, ε₁ is negative for one polarisation and positive for another, and that is the widest of several such stretches. But to count as hyperbolic it has to be larger in size than ε₂ in both, and no such range is 0.05 eV wide. Within that stretch it comes nearest at 7.68 eV, where ε is −0.10 + 5.7i at 6° from c and 1.0 + 6.4i along b.", "The remaining notes are on the crystal's structure and ground state.", "Another structure of this formula, one built by analogy with a form of Pd₅Al, in space group Pnma, lies 33 meV per atom below the crystal."]}, "run_times": {"this_property": ["r²SCAN single point with independent-particle optics (6 atoms, 756 k-points, 378-point k-mesh for the optics, 102 bands, k·p interpolation between the k-points): 76 s on 4 vCPUs (Intel Xeon)."]}}